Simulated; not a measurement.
{"formula": "EuCd2Sb2", "space_group": "P-3m1", "property": "optical response and colour of a metal", "method": {"name": "r²SCAN+rVV10", "program": "dft", "known_error": "In our tests on 21 metals, its reflectance near 633 nm missed the measured one by 4 percentage points in the median, but by 19 to 28 in copper, TiN and AuAl₂, and in an earlier test by 38 in VN."}, "notes": ["The spectrum is that of independent particles, without local fields or spin–orbit coupling. The free electrons' damping isn't calculated, but taken as 0.1 eV. The transitions between bands are smeared by 0.1 eV, and their lifetimes, which would smooth peaks and dips, are left out.", "A reflectance is a flat surface's at normal incidence, and the colour is that of its mirror reflection in daylight. They and ε are means over polarisations. The film is free-standing and has that mean ε, and the sunlight is AM1.5G. The sphere is far smaller than the wavelength, and a value for a range is a mean over photon energy.", "These are the figures of the magnetic order that is given, and can change much with that order. The plasma energy and colour can be far off if the moments are false. r²SCAN+rVV10 misplaces the f levels of Eu, so the transitions from or to them are unreliable.", "The remaining notes are on the crystal's structure and ground state.", "r²SCAN can make the volume of a compound of divalent Eu 5% too small."], "caution": "Some of these results are doubtful; see the notes after them.", "values": {"unscreened_plasma_energy_of_free_electrons_eV": null, "polarisation_of_plasmon_and_onset": "none, as they are those of the mean ε", "lowest_plasmon_eV": null, "interband_onset_eV": null, "reflectance_percent": {"450 nm": 47, "550 nm": 45, "633 nm": 41, "650 nm": 40}, "permittivity_at_633_nm": {"ε1": 19, "ε2": 6.1}, "interband_ε2": {"0.5 eV": 5.5, "0.75 eV": 6.7, "1 eV": 6.7, "1.25 eV": 6.4, "1.5 eV": 5.0, "2 eV": 7.2, "3 eV": 22, "5 eV": 8.3}, "colour_CIELAB": {"L*": 73, "a*": -2, "b*": -2, "C*": 3}, "sunlight_absorbed_by_an_opaque_piece_percent": 60, "daylight_through_a_10_nm_film_percent": 27, "width_of_hyperbolic_range_eV": 0.0, "absorption_of_a_small_sphere_in_water_um2_per_um3": {"400 to 700 nm": 6.4, "700 to 1350 nm": 2.4}, "mean_interband_ε2_from_800_to_2500_nm": 6.2}, "structure": {"cell": {"a": 4.712, "c": 7.613}, "sites": [["Eu", "1a", 0, 0, 0], ["Cd", "2d", "1/3", "2/3", 0.3659], ["Sb", "2d", "1/3", "2/3", 0.756]], "relaxed_in": "r²SCAN+rVV10", "starting_structure": "a calculated one from the Materials Project"}, "measured": ["The measured band gap is 0.52 eV, with the Fermi level in the valence band, at 4 K, by infrared transmission, on a single crystal, taken here to be of the form with space group P-3m1 (Nasrallah et al., arXiv:2409.18722, 2024).", "A measured gap includes the effects of vibrations and of spin–orbit coupling, which usually narrow it, and an optical one is lower again by the exciton's binding. Where the gap is indirect, a value that isn't said to be direct or indirect may be the lowest direct gap."], "ground_state": {"method": "r²SCAN+rVV10", "program": "dft", "energy_above_hull_meV_per_atom": 0, "magnetic_order": "ferromagnetic", "kind_of_order_is_decided_in_this_method": false}, "notes_on_the_results": {"notes": ["A gap has been measured in this crystal, though the bands that are used here have none. So it may really be no metal, and the results hold only for the calculated state.", "In this method it is a semimetal, whose few free carriers depend on how the Fermi level is smeared. Their plasma energy comes out about 0.9 eV (1.1 across c and 0.6 along c), which is too rough to count as a value, and the plasmon gets none either.", "Up to 8 eV, the mean ε₂ of the transitions between bands has local peaks of 6.8 at 1.0 eV and 22 at 3.1 eV. It is already over 1 at 0.3 eV, the lowest energy that is looked at, so no onset is given.", "The absorption of a small sphere of it in water has no strong, clear peak between 0.5 and 5 eV, but rises to 64 μm² per μm³ by 5 eV. The sphere's plasmon needs ε₁ near −3.5 and a small ε₂.", "From 3.54 eV to 3.70 eV, ε₁ is negative for one polarisation and positive for another. But to count as hyperbolic it has to be larger in size than ε₂ in both, and no such range is 0.05 eV wide. Within that stretch it comes nearest at 3.63 eV, where ε is −1.1 + 19i across c and 1.1 + 19i along c.", "The remaining notes are on the crystal's structure and ground state.", "The magnetic order is undecided, since the lowest states are too close to rank with confidence.", "r²SCAN puts europium's filled 4f states too high, which often closes a gap, and then makes its magnetic order unreliable. In that functional the crystal's electrons nearly fill whole bands, so the real one may well be a semiconductor.", "Spin–orbit coupling takes the ground state's density of states at the Fermi level from 0.07 to 0.10 per eV per atom.", "r²SCAN+rVV10 can choose the wrong magnetic order in a metal."]}, "run_times": {"this_property": ["r²SCAN+rVV10 single point with independent-particle optics (5 atoms, 864 k-points, 53 empty bands, spin-polarised): 14 min on 16 vCPUs (AMD EPYC)."]}}